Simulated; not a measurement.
{"formula": "LaW2B6", "space_group": "Immm", "property": "electric field gradients and quadrupole couplings", "method": {"name": "r²SCAN", "program": "dft", "known_error": "In our tests on 74 crystals, 83 quadrupole couplings of various elements lay typically 10% from the measured ones, and within 25% four times in five, though small ones can be far off."}, "notes": ["The gradients are for atoms at rest. Vzz is the tensor's principal value of largest size. A coupling is the size of eQVzz/h, for the isotope's tabulated quadrupole moment Q (Stone, IAEA, INDC(NDS)-0833, 2021). A site's number counts its element's sites in the structure's order.", "Spin–orbit coupling is left out, which can move the gradients at and beside W. In our tests it moved some heavy elements' by next to nothing, and Bi's in Bi₂Se₃ by over half.", "We haven't compared a gradient at W with measurement, so the known error doesn't cover it."], "caution": "Some of these results are doubtful; see the notes after them.", "structure": {"cell": {"a": 3.181, "b": 7.061, "c": 8.61}, "sites": [["La", "2a", 0, 0, 0], ["W", "4j", 0.5, 0, 0.347], ["B", "4h", 0, 0.1625, 0.5], ["B", "8l", 0, 0.2375, 0.3055]], "relaxed_in": "r²SCAN", "starting_structure": "a calculated one, made by putting other elements into a structure from the Materials Project or the Crystallography Open Database and relaxing it with the learned potential PET-OMat"}, "values": {"sites": {"La": {"Vzz_1e21_V_per_m2": 11.4, "asymmetry": 0.2, "isotope": "139La", "quadrupole_coupling_size_MHz": 56.7, "highest_NQR_line_MHz": 12.1}, "W": {"Vzz_1e21_V_per_m2": 20.5, "asymmetry": 0.5}, "B1": {"Vzz_1e21_V_per_m2": 0.53, "asymmetry": 0.84, "Vzz_axis": "along b", "isotope": "11B", "quadrupole_coupling_size_MHz": 0.523, "highest_NQR_line_MHz": 0.291}, "B2": {"Vzz_1e21_V_per_m2": -0.6, "asymmetry": 0.02, "Vzz_axis": "at 36° to its shortest bond (to B)", "isotope": "11B", "quadrupole_coupling_size_MHz": 0.585, "highest_NQR_line_MHz": 0.293}}}, "ground_state": {"method": "r²SCAN", "program": "dft", "energy_above_hull_meV_per_atom": 42, "magnetic_order": "none"}, "notes_on_the_results": {"notes": ["By Löwdin's projections, B1's p orbital along the axis of Vzz holds 0.81 electrons, and the two across it 0.89 each on average; B2's p orbital along the axis of Vzz holds 0.92 electrons, and the two across it 0.82 each on average. These counts move charge from anions to cations, so they compare only between sites with like neighbours, and to about 0.03 electron. In our tests an imbalance of under 0.2 electron followed the gradient poorly.", "At La and W, a coarser mesh of k-points may change the gradient by up to a quarter, or by 0.04 × 10²¹ V/m² where it is small.", "Where the asymmetry is near 1, Vzz's sign and axis say little."]}, "run_times": {"this_property": ["r²SCAN single point with electric field gradients, 2 runs (9 atoms): 9 s (2,187 k-points) and 13 s (4,320 k-points) on 16 vCPUs (AMD EPYC).", "r²SCAN single point (9 atoms, 1,029 k-points): 21 s on 4 vCPUs (AMD EPYC).", "Together these used 7.3 vCPU-minutes."]}}